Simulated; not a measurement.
{"series": "Ions by the loss of X from Co(NH2)X, in the gas", "what_changes": "the ligand X", "about": "These values are gathered from the members' own records, and the series may have further members that aren't given here. A pair of members is compared in the methods that have both. The methods disagree on it if two put it in opposite orders, each by more than any stated margin, and it's otherwise too close to tell if one is within that margin. Signs are counted likewise. A percentage is null where the mean size is within the margin. Agreement between methods doesn't show that they're right.", "quantities": [{"quantity": "the threshold at 0 K of dissociative attachment, with the electron on what is lost, in eV", "methods_and_checks": ["A threshold is the least energy that an electron has to bring for the parts at rest, with no barrier or resonance calculated, and a negative one means that the step gives out energy. Single points in PySCF, in a triple-zeta basis with diffuse functions (quadruple zeta for CCSD(T)), on ωB97X-D3(BJ) structures, with a shared spin–orbit shift and, unless the value is vertical, zero-point energy. A member may never have been made. Each ion has the lowest form that any start reached. Other isomers weren't searched for, and may lie lower. Thresholds of attachment aren't checked against measurements."], "members": [{"member": "e⁻ + CoF(NH2) → Co(NH2) + F⁻ (X = F)", "note": "In r²SCAN-D4, CoF(NH2) slid away from the electronic state that it started in. In ωB97M-V, Co(NH2) is a mixture of spins (⟨S²⟩ is 2.20, against 2.00 for a pure triplet), and no energy is corrected for that.", "ωB97M-V": 1.98, "PBE0-D3(BJ)": 2.14, "r²SCAN-D4": 2.22, "B2GP-PLYP-D3(BJ)": 2.29, "CCSD(T)": 2.23}, {"member": "e⁻ + CoCl(NH2) → Co(NH2) + Cl⁻ (X = Cl)", "note": "In r²SCAN-D4 and B2GP-PLYP-D3(BJ), CoCl(NH2) slid away from the electronic state that it started in. In ωB97M-V, Co(NH2) is a mixture of spins (⟨S²⟩ is 2.20, against 2.00 for a pure triplet), and no energy is corrected for that.", "ωB97M-V": 0.86, "PBE0-D3(BJ)": 1.03, "r²SCAN-D4": 1.01, "B2GP-PLYP-D3(BJ)": 1.18, "CCSD(T)": 1.08}, {"member": "e⁻ + Co(NH2)2 → Co(NH2) + NH2⁻ (X = NH2, amido)", "note": "In ωB97M-V, Co(NH2) is a mixture of spins (⟨S²⟩ is 2.20, against 2.00 for a pure triplet), and no energy is corrected for that.", "ωB97M-V": 2.79, "PBE0-D3(BJ)": 3.0, "r²SCAN-D4": 2.92, "B2GP-PLYP-D3(BJ)": 3.11, "CCSD(T)": 2.98}, {"member": "e⁻ + Co(NH2)(iPr-amd) → Co(NH2) + iPr-amd⁻ (X = iPr-amd, N,N'-diisopropylacetamidinato)", "note": "In ωB97M-V, Co(NH2) is a mixture of spins (⟨S²⟩ is 2.20, against 2.00 for a pure triplet), and no energy is corrected for that.", "ωB97M-V": 2.03, "PBE0-D3(BJ)": 2.16, "r²SCAN-D4": 2.1, "B2GP-PLYP-D3(BJ)": 2.39}], "agreement": {"margin": 0.05, "all methods": {"on_each_member's_sign": {"agree": 4, "disagree": 0}, "on_each_pair's_order": {"agree": 5, "disagree": 1}}, "PBE0-D3(BJ) against ωB97M-V": {"on_each_member's_sign": {"agree": 4, "disagree": 0}, "on_each_pair's_order": {"agree": 5, "disagree": 0, "too_close_to_tell": 1}, "mean_difference": 0.168, "mean_absolute_difference_as_percent_of_the_mean_size": 8.7, "mean_absolute_difference_in_changes_between_members_as_percent_of_their_mean_size": 4.3}, "r²SCAN-D4 against ωB97M-V": {"on_each_member's_sign": {"agree": 4, "disagree": 0}, "on_each_pair's_order": {"agree": 5, "disagree": 0, "too_close_to_tell": 1}, "mean_difference": 0.148, "mean_absolute_difference_as_percent_of_the_mean_size": 7.7, "mean_absolute_difference_in_changes_between_members_as_percent_of_their_mean_size": 9.1}, "B2GP-PLYP-D3(BJ) against ωB97M-V": {"on_each_member's_sign": {"agree": 4, "disagree": 0}, "on_each_pair's_order": {"agree": 5, "disagree": 0, "too_close_to_tell": 1}, "mean_difference": 0.328, "mean_absolute_difference_as_percent_of_the_mean_size": 17.1, "mean_absolute_difference_in_changes_between_members_as_percent_of_their_mean_size": 2.6}, "CCSD(T) against ωB97M-V": {"on_each_member's_sign": {"agree": 3, "disagree": 0}, "on_each_pair's_order": {"agree": 3, "disagree": 0}, "mean_difference": 0.22, "mean_absolute_difference_as_percent_of_the_mean_size": 11.7, "mean_absolute_difference_in_changes_between_members_as_percent_of_their_mean_size": 3.1}}}, {"quantity": "the threshold at 0 K of dissociative ionisation, in eV", "methods_and_checks": ["A threshold is the least energy that an electron has to bring for the parts at rest, with no barrier or resonance calculated, and a negative one means that the step gives out energy. Single points in PySCF, in a triple-zeta basis with diffuse functions (quadruple zeta for CCSD(T)), on ωB97X-D3(BJ) structures, with a shared spin–orbit shift and, unless the value is vertical, zero-point energy. A member may never have been made. Each ion has the lowest form that any start reached. Other isomers weren't searched for, and may lie lower. The check that follows covers only the members that are marked as within it. On 16 measured thresholds of dissociative ionisation (of halomethanes, three hydrides and three carbonyls), ωB97M-V is off by a mean of 0.25 eV (2.1%), which passes the limit of 3% that was set beforehand, as do its trends."], "members": [{"member": "e⁻ + CoF(NH2) → Co(NH2)⁺ + F + 2 e⁻ (X = F)", "note": "In r²SCAN-D4, CoF(NH2) slid away from the electronic state that it started in.", "ωB97M-V": 12.64, "PBE0-D3(BJ)": 12.54, "r²SCAN-D4": 12.77, "B2GP-PLYP-D3(BJ)": 12.75, "CCSD(T)": 12.82}, {"member": "e⁻ + CoCl(NH2) → Co(NH2)⁺ + Cl + 2 e⁻ (X = Cl)", "note": "In r²SCAN-D4 and B2GP-PLYP-D3(BJ), CoCl(NH2) slid away from the electronic state that it started in.", "ωB97M-V": 11.77, "PBE0-D3(BJ)": 11.73, "r²SCAN-D4": 11.85, "B2GP-PLYP-D3(BJ)": 11.8, "CCSD(T)": 11.85}, {"member": "e⁻ + Co(NH2)2 → Co(NH2)⁺ + NH2 + 2 e⁻ (X = NH2, amido)", "ωB97M-V": 10.78, "PBE0-D3(BJ)": 10.72, "r²SCAN-D4": 10.71, "B2GP-PLYP-D3(BJ)": 10.87, "CCSD(T)": 10.96}, {"member": "e⁻ + Co(NH2)(iPr-amd) → Co(NH2)⁺ + iPr-amd + 2 e⁻ (X = iPr-amd, N,N'-diisopropylacetamidinato)", "ωB97M-V": 11.25, "PBE0-D3(BJ)": 11.12, "r²SCAN-D4": 11.15, "B2GP-PLYP-D3(BJ)": 11.49}], "agreement": {"margin": 0.05, "all methods": {"on_each_member's_sign": {"agree": 4, "disagree": 0}, "on_each_pair's_order": {"agree": 6, "disagree": 0}}, "PBE0-D3(BJ) against ωB97M-V": {"on_each_member's_sign": {"agree": 4, "disagree": 0}, "on_each_pair's_order": {"agree": 6, "disagree": 0}, "mean_difference": -0.0825, "mean_absolute_difference_as_percent_of_the_mean_size": 0.7, "mean_absolute_difference_in_changes_between_members_as_percent_of_their_mean_size": 5.1}, "r²SCAN-D4 against ωB97M-V": {"on_each_member's_sign": {"agree": 4, "disagree": 0}, "on_each_pair's_order": {"agree": 6, "disagree": 0}, "mean_difference": 0.01, "mean_absolute_difference_as_percent_of_the_mean_size": 0.8, "mean_absolute_difference_in_changes_between_members_as_percent_of_their_mean_size": 13.8}, "B2GP-PLYP-D3(BJ) against ωB97M-V": {"on_each_member's_sign": {"agree": 4, "disagree": 0}, "on_each_pair's_order": {"agree": 6, "disagree": 0}, "mean_difference": 0.118, "mean_absolute_difference_as_percent_of_the_mean_size": 1.0, "mean_absolute_difference_in_changes_between_members_as_percent_of_their_mean_size": 10.7}, "CCSD(T) against ωB97M-V": {"on_each_member's_sign": {"agree": 3, "disagree": 0}, "on_each_pair's_order": {"agree": 3, "disagree": 0}, "mean_difference": 0.147, "mean_absolute_difference_as_percent_of_the_mean_size": 1.3, "mean_absolute_difference_in_changes_between_members_as_percent_of_their_mean_size": 5.4}}}, {"quantity": "the threshold at 0 K of dissociative attachment, with the electron on what remains, in eV", "methods_and_checks": ["A threshold is the least energy that an electron has to bring for the parts at rest, with no barrier or resonance calculated, and a negative one means that the step gives out energy. Single points in PySCF, in a triple-zeta basis with diffuse functions (quadruple zeta for CCSD(T)), on ωB97X-D3(BJ) structures, with a shared spin–orbit shift and, unless the value is vertical, zero-point energy. A member may never have been made. Each ion has the lowest form that any start reached. Other isomers weren't searched for, and may lie lower. Thresholds of attachment aren't checked against measurements."], "members": [{"member": "e⁻ + CoF(NH2) → Co(NH2)⁻ + F (X = F)", "note": "In r²SCAN-D4, CoF(NH2) slid away from the electronic state that it started in.", "ωB97M-V": 4.47, "PBE0-D3(BJ)": 4.42, "r²SCAN-D4": 4.52, "B2GP-PLYP-D3(BJ)": 4.6, "CCSD(T)": 4.51}, {"member": "e⁻ + CoCl(NH2) → Co(NH2)⁻ + Cl (X = Cl)", "note": "In r²SCAN-D4 and B2GP-PLYP-D3(BJ), CoCl(NH2) slid away from the electronic state that it started in.", "ωB97M-V": 3.6, "PBE0-D3(BJ)": 3.61, "r²SCAN-D4": 3.61, "B2GP-PLYP-D3(BJ)": 3.65, "CCSD(T)": 3.54}, {"member": "e⁻ + Co(NH2)2 → Co(NH2)⁻ + NH2 (X = NH2, amido)", "ωB97M-V": 2.61, "PBE0-D3(BJ)": 2.6, "r²SCAN-D4": 2.47, "B2GP-PLYP-D3(BJ)": 2.72, "CCSD(T)": 2.65}, {"member": "e⁻ + Co(NH2)(iPr-amd) → Co(NH2)⁻ + iPr-amd (X = iPr-amd, N,N'-diisopropylacetamidinato)", "ωB97M-V": 3.08, "PBE0-D3(BJ)": 3.0, "r²SCAN-D4": 2.9, "B2GP-PLYP-D3(BJ)": 3.34}], "agreement": {"margin": 0.05, "all methods": {"on_each_member's_sign": {"agree": 4, "disagree": 0}, "on_each_pair's_order": {"agree": 6, "disagree": 0}}, "PBE0-D3(BJ) against ωB97M-V": {"on_each_member's_sign": {"agree": 4, "disagree": 0}, "on_each_pair's_order": {"agree": 6, "disagree": 0}, "mean_difference": -0.0325, "mean_absolute_difference_as_percent_of_the_mean_size": 1.1, "mean_absolute_difference_in_changes_between_members_as_percent_of_their_mean_size": 5.1}, "r²SCAN-D4 against ωB97M-V": {"on_each_member's_sign": {"agree": 4, "disagree": 0}, "on_each_pair's_order": {"agree": 6, "disagree": 0}, "mean_difference": -0.065, "mean_absolute_difference_as_percent_of_the_mean_size": 2.8, "mean_absolute_difference_in_changes_between_members_as_percent_of_their_mean_size": 13.8}, "B2GP-PLYP-D3(BJ) against ωB97M-V": {"on_each_member's_sign": {"agree": 4, "disagree": 0}, "on_each_pair's_order": {"agree": 6, "disagree": 0}, "mean_difference": 0.137, "mean_absolute_difference_as_percent_of_the_mean_size": 4.0, "mean_absolute_difference_in_changes_between_members_as_percent_of_their_mean_size": 10.7}, "CCSD(T) against ωB97M-V": {"on_each_member's_sign": {"agree": 3, "disagree": 0}, "on_each_pair's_order": {"agree": 3, "disagree": 0}, "mean_difference": 0.00667, "mean_absolute_difference_as_percent_of_the_mean_size": 1.3, "mean_absolute_difference_in_changes_between_members_as_percent_of_their_mean_size": 5.4}}}]}